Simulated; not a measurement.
{"series": "on several surfaces: first BCl₃ binds at X–H and loses Cl as HCl; then the grafted group loses Cl as HCl to another X–H; and in this step the grafted group loses Cl as HCl to another X–H", "what_changes": "the surface", "about": "These values are gathered from the members' own records, and the series may have further members that aren't given here. A pair of members is compared in the methods that have both. The methods disagree on it if two put it in opposite orders, each by more than any stated margin, and it's otherwise too close to tell if one is within that margin. Signs are counted likewise. A percentage is null where the mean size is within the margin. Agreement between methods doesn't show that they're right.", "quantities": [{"quantity": "the barrier from the lowest earlier minimum on the surface to the saddle, in eV", "methods_and_checks": [{"for": ["amorphous SiO₂ with 4.1 OH per nm²"], "about": "Plane-wave PAW DFT on slabs in the DFT code, with no zero-point terms. A learned potential proposed the structures, r²SCAN+rVV10 converged them, and any other method is a single point on those. This sort of step missed our check against measurements. Against 4 measured apparent activation energies, of silanes with silica's OH and of water with Al–CH₃, with zero-point terms added, r²SCAN+rVV10 was off by 0.27 eV on average (31% of their mean size), and too low in 2. On the same structures the error was 0.26 eV (30%) in HSE06-D3(BJ), 0.28 eV (33%) in rev-vdW-DF2, 0.48 eV (56%) in RPBE. Of 5 differences over 0.3 eV between those cases, r²SCAN+rVV10 had the right sign in 3, and was off by 0.45 eV (55%) on average. One reference was measured in supercritical CO₂, and one is our slope through two measured rates. No barrier of a metal precursor, or on a nitride, was checked. As a rough test of energies, one molecule's ligand exchanges in r²SCAN+rVV10 released this share of a whole cycle's measured heat, which includes the film's condensation: 72% for Al₂O₃. RPBE has no dispersion term, so can put a state that dispersion binds, as it does a large adsorbed molecule, far too high. The methods' agreement is therefore also counted without it. A value “on a cluster” is a hybrid's on the slab, corrected to the named method on a cluster that is cut from it, and so isn't independent of that hybrid's."}, {"for": ["hydroxylated α-Al₂O₃(0001), with 15.3 bridging OH per nm²"], "about": "Plane-wave PAW DFT on slabs in the DFT code, with no zero-point terms. A learned potential proposed the structures, r²SCAN+rVV10 converged them, and any other method is a single point on those. This sort of step missed our check against measurements. Against 4 measured apparent activation energies, of silanes with silica's OH and of water with Al–CH₃, with zero-point terms added, r²SCAN+rVV10 was off by 0.27 eV on average (31% of their mean size), and too low in 2. On the same structures the error was 0.26 eV (30%) in HSE06-D3(BJ), 0.28 eV (33%) in rev-vdW-DF2, 0.48 eV (56%) in RPBE. Of 5 differences over 0.3 eV between those cases, r²SCAN+rVV10 had the right sign in 3, and was off by 0.45 eV (55%) on average. One reference was measured in supercritical CO₂, and one is our slope through two measured rates. No barrier of a metal precursor, or on a nitride, was checked. As a rough test of energies, one molecule's ligand exchanges in r²SCAN+rVV10 released this share of a whole cycle's measured heat, which includes the film's condensation: 72% for Al₂O₃. RPBE has no dispersion term, so can put a state that dispersion binds, as it does a large adsorbed molecule, far too high. The methods' agreement is therefore also counted without it."}], "members": [{"member": "amorphous SiO₂ with 4.1 OH per nm²", "note": "Its own record lists a doubt. Its step draws two distant sites together, and its energies may be far lower at a closer pair. Its first exchange was kept to paired silanols, and so may be at another site than that exchange's own record has. It lies at whichever site of one amorphous patch its own search chose, so a difference from another member can be that of their sites.", "r²SCAN+rVV10": 1.84, "CCSD(T) on a cluster": 2.04, "HSE06-D3(BJ)": 1.92, "rev-vdW-DF2": 1.81, "RPBE": 1.97, "ωB97M-V": 1.96}, {"member": "hydroxylated α-Al₂O₃(0001), with 15.3 bridging OH per nm²", "r²SCAN+rVV10": 0.22, "HSE06-D3(BJ)": 0.23, "rev-vdW-DF2": 0.19, "RPBE": 0.17, "ωB97M-V": 0.25}], "agreement": {"margin": 0.03, "all methods but CCSD(T) on a cluster and RPBE": {"on_each_member's_sign": {"agree": 2, "disagree": 0}, "on_each_pair's_order": {"agree": 1, "disagree": 0}}, "all methods": {"on_each_member's_sign": {"agree": 2, "disagree": 0}, "on_each_pair's_order": {"agree": 1, "disagree": 0}}, "HSE06-D3(BJ) against r²SCAN+rVV10": {"on_each_member's_sign": {"agree": 2, "disagree": 0}, "on_each_pair's_order": {"agree": 1, "disagree": 0}, "mean_difference": 0.045, "mean_absolute_difference_as_percent_of_the_mean_size": 4.4, "mean_absolute_difference_in_changes_between_members_as_percent_of_their_mean_size": 4.3}, "rev-vdW-DF2 against r²SCAN+rVV10": {"on_each_member's_sign": {"agree": 2, "disagree": 0}, "on_each_pair's_order": {"agree": 1, "disagree": 0}, "mean_difference": -0.03, "mean_absolute_difference_as_percent_of_the_mean_size": 2.9, "mean_absolute_difference_in_changes_between_members_as_percent_of_their_mean_size": 0.0}, "ωB97M-V against r²SCAN+rVV10": {"on_each_member's_sign": {"agree": 2, "disagree": 0}, "on_each_pair's_order": {"agree": 1, "disagree": 0}, "mean_difference": 0.075, "mean_absolute_difference_as_percent_of_the_mean_size": 7.3, "mean_absolute_difference_in_changes_between_members_as_percent_of_their_mean_size": 5.6}, "RPBE against r²SCAN+rVV10": {"on_each_member's_sign": {"agree": 2, "disagree": 0}, "on_each_pair's_order": {"agree": 1, "disagree": 0}, "mean_difference": 0.04, "mean_absolute_difference_as_percent_of_the_mean_size": 8.7, "mean_absolute_difference_in_changes_between_members_as_percent_of_their_mean_size": 11.1}}}, {"quantity": "the largest rise on the whole way from the reactants to the products, any desorption included, in eV", "methods_and_checks": [{"for": ["amorphous SiO₂ with 4.1 OH per nm²"], "about": "Plane-wave PAW DFT on slabs in the DFT code, with no zero-point terms. A learned potential proposed the structures, r²SCAN+rVV10 converged them, and any other method is a single point on those. This sort of step missed our check against measurements. Against 4 measured apparent activation energies, of silanes with silica's OH and of water with Al–CH₃, with zero-point terms added, r²SCAN+rVV10 was off by 0.27 eV on average (31% of their mean size), and too low in 2. On the same structures the error was 0.26 eV (30%) in HSE06-D3(BJ), 0.28 eV (33%) in rev-vdW-DF2, 0.48 eV (56%) in RPBE. Of 5 differences over 0.3 eV between those cases, r²SCAN+rVV10 had the right sign in 3, and was off by 0.45 eV (55%) on average. One reference was measured in supercritical CO₂, and one is our slope through two measured rates. No barrier of a metal precursor, or on a nitride, was checked. As a rough test of energies, one molecule's ligand exchanges in r²SCAN+rVV10 released this share of a whole cycle's measured heat, which includes the film's condensation: 72% for Al₂O₃. RPBE has no dispersion term, so can put a state that dispersion binds, as it does a large adsorbed molecule, far too high. The methods' agreement is therefore also counted without it. A value “on a cluster” is a hybrid's on the slab, corrected to the named method on a cluster that is cut from it, and so isn't independent of that hybrid's."}, {"for": ["hydroxylated α-Al₂O₃(0001), with 15.3 bridging OH per nm²"], "about": "Plane-wave PAW DFT on slabs in the DFT code, with no zero-point terms. A learned potential proposed the structures, r²SCAN+rVV10 converged them, and any other method is a single point on those. This sort of step missed our check against measurements. Against 4 measured apparent activation energies, of silanes with silica's OH and of water with Al–CH₃, with zero-point terms added, r²SCAN+rVV10 was off by 0.27 eV on average (31% of their mean size), and too low in 2. On the same structures the error was 0.26 eV (30%) in HSE06-D3(BJ), 0.28 eV (33%) in rev-vdW-DF2, 0.48 eV (56%) in RPBE. Of 5 differences over 0.3 eV between those cases, r²SCAN+rVV10 had the right sign in 3, and was off by 0.45 eV (55%) on average. One reference was measured in supercritical CO₂, and one is our slope through two measured rates. No barrier of a metal precursor, or on a nitride, was checked. As a rough test of energies, one molecule's ligand exchanges in r²SCAN+rVV10 released this share of a whole cycle's measured heat, which includes the film's condensation: 72% for Al₂O₃. RPBE has no dispersion term, so can put a state that dispersion binds, as it does a large adsorbed molecule, far too high. The methods' agreement is therefore also counted without it."}], "members": [{"member": "amorphous SiO₂ with 4.1 OH per nm²", "note": "Its own record lists a doubt. Its step draws two distant sites together, and its energies may be far lower at a closer pair. Its first exchange was kept to paired silanols, and so may be at another site than that exchange's own record has. It lies at whichever site of one amorphous patch its own search chose, so a difference from another member can be that of their sites.", "r²SCAN+rVV10": 1.84, "CCSD(T) on a cluster": 2.04, "HSE06-D3(BJ)": 1.92, "rev-vdW-DF2": 1.81, "RPBE": 1.97, "ωB97M-V": 1.96}, {"member": "hydroxylated α-Al₂O₃(0001), with 15.3 bridging OH per nm²", "r²SCAN+rVV10": 0.54, "HSE06-D3(BJ)": 0.55, "rev-vdW-DF2": 0.49, "RPBE": 0.17, "ωB97M-V": 0.44}], "agreement": {"margin": 0.03, "all methods but CCSD(T) on a cluster and RPBE": {"on_each_member's_sign": {"agree": 2, "disagree": 0}, "on_each_pair's_order": {"agree": 1, "disagree": 0}}, "all methods": {"on_each_member's_sign": {"agree": 2, "disagree": 0}, "on_each_pair's_order": {"agree": 1, "disagree": 0}}, "HSE06-D3(BJ) against r²SCAN+rVV10": {"on_each_member's_sign": {"agree": 2, "disagree": 0}, "on_each_pair's_order": {"agree": 1, "disagree": 0}, "mean_difference": 0.045, "mean_absolute_difference_as_percent_of_the_mean_size": 3.8, "mean_absolute_difference_in_changes_between_members_as_percent_of_their_mean_size": 5.4}, "rev-vdW-DF2 against r²SCAN+rVV10": {"on_each_member's_sign": {"agree": 2, "disagree": 0}, "on_each_pair's_order": {"agree": 1, "disagree": 0}, "mean_difference": -0.04, "mean_absolute_difference_as_percent_of_the_mean_size": 3.4, "mean_absolute_difference_in_changes_between_members_as_percent_of_their_mean_size": 1.5}, "ωB97M-V against r²SCAN+rVV10": {"on_each_member's_sign": {"agree": 2, "disagree": 0}, "on_each_pair's_order": {"agree": 1, "disagree": 0}, "mean_difference": 0.01, "mean_absolute_difference_as_percent_of_the_mean_size": 9.2, "mean_absolute_difference_in_changes_between_members_as_percent_of_their_mean_size": 16.9}, "RPBE against r²SCAN+rVV10": {"on_each_member's_sign": {"agree": 2, "disagree": 0}, "on_each_pair's_order": {"agree": 1, "disagree": 0}, "mean_difference": -0.12, "mean_absolute_difference_as_percent_of_the_mean_size": 21.0, "mean_absolute_difference_in_changes_between_members_as_percent_of_their_mean_size": 38.5}}}, {"quantity": "the reaction energy, in eV", "methods_and_checks": [{"for": ["amorphous SiO₂ with 4.1 OH per nm²"], "about": "Plane-wave PAW DFT on slabs in the DFT code, with no zero-point terms. A learned potential proposed the structures, r²SCAN+rVV10 converged them, and any other method is a single point on those. This sort of step missed our check against measurements. Against 4 measured apparent activation energies, of silanes with silica's OH and of water with Al–CH₃, with zero-point terms added, r²SCAN+rVV10 was off by 0.27 eV on average (31% of their mean size), and too low in 2. On the same structures the error was 0.26 eV (30%) in HSE06-D3(BJ), 0.28 eV (33%) in rev-vdW-DF2, 0.48 eV (56%) in RPBE. Of 5 differences over 0.3 eV between those cases, r²SCAN+rVV10 had the right sign in 3, and was off by 0.45 eV (55%) on average. One reference was measured in supercritical CO₂, and one is our slope through two measured rates. No barrier of a metal precursor, or on a nitride, was checked. As a rough test of energies, one molecule's ligand exchanges in r²SCAN+rVV10 released this share of a whole cycle's measured heat, which includes the film's condensation: 72% for Al₂O₃. RPBE has no dispersion term, so can put a state that dispersion binds, as it does a large adsorbed molecule, far too high. The methods' agreement is therefore also counted without it. A value “on a cluster” is a hybrid's on the slab, corrected to the named method on a cluster that is cut from it, and so isn't independent of that hybrid's."}, {"for": ["hydroxylated α-Al₂O₃(0001), with 15.3 bridging OH per nm²"], "about": "Plane-wave PAW DFT on slabs in the DFT code, with no zero-point terms. A learned potential proposed the structures, r²SCAN+rVV10 converged them, and any other method is a single point on those. This sort of step missed our check against measurements. Against 4 measured apparent activation energies, of silanes with silica's OH and of water with Al–CH₃, with zero-point terms added, r²SCAN+rVV10 was off by 0.27 eV on average (31% of their mean size), and too low in 2. On the same structures the error was 0.26 eV (30%) in HSE06-D3(BJ), 0.28 eV (33%) in rev-vdW-DF2, 0.48 eV (56%) in RPBE. Of 5 differences over 0.3 eV between those cases, r²SCAN+rVV10 had the right sign in 3, and was off by 0.45 eV (55%) on average. One reference was measured in supercritical CO₂, and one is our slope through two measured rates. No barrier of a metal precursor, or on a nitride, was checked. As a rough test of energies, one molecule's ligand exchanges in r²SCAN+rVV10 released this share of a whole cycle's measured heat, which includes the film's condensation: 72% for Al₂O₃. RPBE has no dispersion term, so can put a state that dispersion binds, as it does a large adsorbed molecule, far too high. The methods' agreement is therefore also counted without it."}], "members": [{"member": "amorphous SiO₂ with 4.1 OH per nm²", "note": "Its own record lists a doubt. Its step draws two distant sites together, and its energies may be far lower at a closer pair. Its first exchange was kept to paired silanols, and so may be at another site than that exchange's own record has. It lies at whichever site of one amorphous patch its own search chose, so a difference from another member can be that of their sites.", "r²SCAN+rVV10": 1.53, "CCSD(T) on a cluster": 1.48, "HSE06-D3(BJ)": 1.54, "rev-vdW-DF2": 1.46, "RPBE": 1.32, "ωB97M-V": 1.47}, {"member": "hydroxylated α-Al₂O₃(0001), with 15.3 bridging OH per nm²", "r²SCAN+rVV10": 0.39, "HSE06-D3(BJ)": 0.43, "rev-vdW-DF2": 0.28, "RPBE": -0.15, "ωB97M-V": 0.34}], "agreement": {"margin": 0.03, "all methods but CCSD(T) on a cluster and RPBE": {"on_each_member's_sign": {"agree": 2, "disagree": 0}, "on_each_pair's_order": {"agree": 1, "disagree": 0}}, "all methods": {"on_each_member's_sign": {"agree": 1, "disagree": 1}, "on_each_pair's_order": {"agree": 1, "disagree": 0}}, "HSE06-D3(BJ) against r²SCAN+rVV10": {"on_each_member's_sign": {"agree": 2, "disagree": 0}, "on_each_pair's_order": {"agree": 1, "disagree": 0}, "mean_difference": 0.025, "mean_absolute_difference_as_percent_of_the_mean_size": 2.6, "mean_absolute_difference_in_changes_between_members_as_percent_of_their_mean_size": 2.6}, "rev-vdW-DF2 against r²SCAN+rVV10": {"on_each_member's_sign": {"agree": 2, "disagree": 0}, "on_each_pair's_order": {"agree": 1, "disagree": 0}, "mean_difference": -0.09, "mean_absolute_difference_as_percent_of_the_mean_size": 9.4, "mean_absolute_difference_in_changes_between_members_as_percent_of_their_mean_size": 3.5}, "ωB97M-V against r²SCAN+rVV10": {"on_each_member's_sign": {"agree": 2, "disagree": 0}, "on_each_pair's_order": {"agree": 1, "disagree": 0}, "mean_difference": -0.055, "mean_absolute_difference_as_percent_of_the_mean_size": 5.7, "mean_absolute_difference_in_changes_between_members_as_percent_of_their_mean_size": 0.9}, "RPBE against r²SCAN+rVV10": {"on_each_member's_sign": {"agree": 1, "disagree": 1}, "on_each_pair's_order": {"agree": 1, "disagree": 0}, "mean_difference": -0.375, "mean_absolute_difference_as_percent_of_the_mean_size": 39.1, "mean_absolute_difference_in_changes_between_members_as_percent_of_their_mean_size": 28.9}}}]}